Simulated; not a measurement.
{"formula": "NaScAs2O7", "space_group": "C2", "property": "infrared spectrum", "method": {"name": "r²SCAN, from the harmonic vibrations at Γ and the Born charges", "program": "dft", "known_error": "In our tests of r²SCAN on 200 measured infrared and Raman lines of 41 crystals, half of the frequencies were within 1.6% and nine in ten within 7%, soft ones worst, but no intensity was compared with a measurement."}, "notes": ["By symmetry, the optical modes are 14A + 16B, seen in both Raman and infrared spectra.", "Only a few kinds of bond are examined in naming a mode's motion, so it may also stretch others.", "The lines are at their harmonic, transverse frequencies. Stability away from Γ wasn't calculated. Intensities are areas, averaged over directions and for a mole of the formula as it's written. A relative one has the largest as 100. Brackets give the direction of the field that is absorbed. Only the main shares of the kinetic energy are given.", "The remaining notes are on the crystal's structure and ground state.", "The gap in r²SCAN is typically 20 to 30% too narrow, by our tests."], "caution": "Some of these results are doubtful; see the notes after them.", "structure": {"cell": {"a": 6.959, "b": 8.74, "c": 4.828, "beta": 101.97}, "sites": [["Na", "2a", 0, 0, 0], ["Sc", "2a", 0, 0.3851, 0], ["As", "4c", 0.2143, 0.7162, 0.414], ["O", "2b", 0, 0.7925, 0.5], ["O", "4c", 0.123, 0.2051, 0.2807], ["O", "4c", 0.1685, 0.5476, 0.2535], ["O", "4c", 0.2384, 0.3531, 0.8039]], "relaxed_in": "r²SCAN", "starting_structure": "a calculated one from the Materials Project"}, "values": {"infrared_active_lines": 30, "strongest_line_cm-1": 851, "its_intensity_km_per_mol": 1517, "total_intensity_km_per_mol": 8128, "highest_polar_longitudinal_frequency_cm-1": 974, "lines": [{"frequency_cm-1": 26, "symmetry": "B (⊥ b)", "relative_intensity": 4, "raman_active": true, "kinetic_energy": "Na 80%, O 16%"}, {"frequency_cm-1": 110, "symmetry": "A (∥ b)", "relative_intensity": 0, "raman_active": true, "kinetic_energy": "O 80%, As 18%", "motion": "bends As₂O₇ groups"}, {"frequency_cm-1": 111, "symmetry": "B (⊥ b)", "relative_intensity": 2, "raman_active": true, "kinetic_energy": "O 57%, As 27%"}, {"frequency_cm-1": 148, "symmetry": "A (∥ b)", "relative_intensity": 0, "raman_active": true, "kinetic_energy": "O 56%, As 30%"}, {"frequency_cm-1": 151, "symmetry": "B (⊥ b)", "relative_intensity": 1, "raman_active": true, "kinetic_energy": "O 77%, As 17%"}, {"frequency_cm-1": 188, "symmetry": "B (⊥ b)", "relative_intensity": 2, "raman_active": true, "kinetic_energy": "O 55%, Na 32%"}, {"frequency_cm-1": 198, "symmetry": "A (∥ b)", "relative_intensity": 7, "raman_active": true, "kinetic_energy": "O 56%, As 24%, Sc 20%", "motion": "bends As₂O₇ groups"}, {"frequency_cm-1": 218, "symmetry": "B (⊥ b)", "relative_intensity": 7, "raman_active": true, "kinetic_energy": "O 46%, Sc 25%, Na 16%"}, {"frequency_cm-1": 253, "symmetry": "A (∥ b)", "relative_intensity": 1, "raman_active": true, "kinetic_energy": "Na 58%, O 28%"}, {"frequency_cm-1": 259, "symmetry": "B (⊥ b)", "relative_intensity": 48, "raman_active": true, "kinetic_energy": "O 52%, Sc 21%", "motion": "bends As₂O₇ groups"}, {"frequency_cm-1": 277, "symmetry": "B (⊥ b)", "relative_intensity": 39, "raman_active": true, "kinetic_energy": "O 60%, Sc 21%, As 17%", "motion": "bends As₂O₇ groups"}, {"frequency_cm-1": 299, "symmetry": "A (∥ b)", "relative_intensity": 2, "raman_active": true, "kinetic_energy": "O 73%, Na 17%", "motion": "bends As₂O₇ groups"}, {"frequency_cm-1": 313, "symmetry": "B (⊥ b)", "relative_intensity": 17, "raman_active": true, "kinetic_energy": "O 81%, Sc 17%", "motion": "bends As₂O₇ groups"}, {"frequency_cm-1": 320, "symmetry": "A (∥ b)", "relative_intensity": 25, "raman_active": true, "kinetic_energy": "Sc 48%, O 46%", "motion": "stretches Sc–O"}, {"frequency_cm-1": 323, "symmetry": "B (⊥ b)", "relative_intensity": 1, "raman_active": true, "kinetic_energy": "O 33%, Na 25%, Sc 24%"}, {"frequency_cm-1": 354, "symmetry": "A (∥ b)", "relative_intensity": 0, "raman_active": true, "kinetic_energy": "O 68%, As 28%", "motion": "bends As₂O₇ groups"}, {"frequency_cm-1": 370, "symmetry": "B (⊥ b)", "relative_intensity": 14, "raman_active": true, "kinetic_energy": "O 49%, Sc 28%, As 22%", "motion": "stretches Sc–O"}, {"frequency_cm-1": 382, "symmetry": "A (∥ b)", "relative_intensity": 3, "raman_active": true, "kinetic_energy": "O 56%, As 36%", "motion": "bends As₂O₇ groups"}, {"frequency_cm-1": 396, "symmetry": "B (⊥ b)", "relative_intensity": 4, "raman_active": true, "kinetic_energy": "O 81%", "motion": "bends As₂O₇ groups"}, {"frequency_cm-1": 414, "symmetry": "A (∥ b)", "relative_intensity": 2, "raman_active": true, "kinetic_energy": "O 79%", "motion": "bends As₂O₇ groups"}, {"frequency_cm-1": 444, "symmetry": "A (∥ b)", "relative_intensity": 17, "raman_active": true, "kinetic_energy": "O 92%", "motion": "bends As₂O₇ groups"}, {"frequency_cm-1": 469, "symmetry": "B (⊥ b)", "relative_intensity": 37, "raman_active": true, "kinetic_energy": "O 74%", "motion": "bends As₂O₇ groups"}, {"frequency_cm-1": 520, "symmetry": "A (∥ b)", "relative_intensity": 8, "raman_active": true, "kinetic_energy": "O 72%, As 28%", "motion": "stretches As–O symmetrically"}, {"frequency_cm-1": 779, "symmetry": "B (⊥ b)", "relative_intensity": 77, "raman_active": true, "kinetic_energy": "O 91%", "motion": "stretches As–O"}, {"frequency_cm-1": 846, "symmetry": "A (∥ b)", "relative_intensity": 77, "raman_active": true, "kinetic_energy": "O 82%, As 18%", "motion": "stretches As–O antisymmetrically"}, {"frequency_cm-1": 851, "symmetry": "B (⊥ b)", "relative_intensity": 100, "raman_active": true, "kinetic_energy": "O 79%, As 21%", "motion": "stretches As–O antisymmetrically"}, {"frequency_cm-1": 865, "symmetry": "B (⊥ b)", "relative_intensity": 14, "raman_active": true, "kinetic_energy": "O 81%, As 18%", "motion": "stretches As–O antisymmetrically"}, {"frequency_cm-1": 869, "symmetry": "A (∥ b)", "relative_intensity": 11, "raman_active": true, "kinetic_energy": "O 81%, As 19%", "motion": "stretches As–O antisymmetrically"}, {"frequency_cm-1": 902, "symmetry": "B (⊥ b)", "relative_intensity": 2, "raman_active": true, "kinetic_energy": "O 99%", "motion": "stretches As–O"}, {"frequency_cm-1": 918, "symmetry": "A (∥ b)", "relative_intensity": 11, "raman_active": true, "kinetic_energy": "O 96%", "motion": "stretches As–O symmetrically"}]}, "ground_state": {"method": "r²SCAN", "program": "dft", "energy_above_hull_meV_per_atom": 0, "magnetic_order": "none"}, "notes_on_the_results": {"notes": ["The Born charges, as means over directions and each element's atoms, are 1.13 for Na, 4.21 for Sc, 3.86 for As and −1.87 for O. A line's dipole needn't follow from the mean Born charges, since their principal values run from −3.57 to −1.01 for O.", "The polar mode at 26 cm⁻¹ is so soft that a small error in the forces would move it far.", "The lowest vibration at Γ, at 26 cm⁻¹, is too near zero to tell whether the crystal would distort."]}, "run_times": {"this_property": ["r²SCAN DFPT Γ-point phonons, permittivity and Born charges with their ground state (11 atoms, 75 k-points, further k-points of its own for the field's response): 15 s on 16 vCPUs (AMD EPYC)."]}}